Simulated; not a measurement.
{"material": "amorphous SiO₂/largely crystalline HfO₂ with an oxide layer of 50% In and 50% Nb", "family": "dipole layers between amorphous silica and largely crystalline hafnia", "design": {"dopant": "Nb", "codopant": "In", "share": 50}, "added_cations_1e14_per_cm2": {"In": 3.63, "Nb": 3.63}, "method": "Learned potentials made this structure. NEP89 quenched the two films, and PET-MAD relaxed them, and then, with every mass set to 25 u, melted the middle of the stack at 5000 K, held it at 3200 K for 4.5 ps, cooled it to 1400 K in 9 ps and then to 100 K, and relaxed it. r²SCAN at 500 eV (PAW, Γ point, dipole correction) then relaxed it for up to 12 steps, towards 0.12 eV/Å. Atoms tagged 0 stayed where the potentials put them, and those tagged 2 moved as one body. The undoped stacks' and crystalline oxides' values were calculated beforehand in the DFT code, with the same PAW files. A threshold shift is the vacuum step of a blank, which is the same stack with a layer of HfO₂, less this stack's.", "check_against_measurements": "This method missed its check: for six elements, differences between mean shifts were 0.32 V off, where 0.25 was allowed and predicting no change gives 0.44. That supports a large change's direction, and not its size. The other quantities are unchecked. No measured shift was compared for In. No measured shift was compared for Nb.", "limits": "There is no silicon channel, gate metal or fixed charge, and the layer was put at the interface by hand. The potentials have no explicit long-range electrostatics. PET-MAD's energies favour large dipoles more than r²SCAN's do, so it probably exaggerates differences between layers. The slab's free faces can set its gap. The melt's height is fixed by an assumed volume for each oxide, which the added thickness mostly repeats.", "note": "This is one small glass. Its step scatters from glass to glass by 0.6 to 1.2 V, depending on the layer, so only the mean of many is a prediction. A state's shares are as the DFT code divides it among the atoms, and another division would give other shares.", "zero_of_the_shifts": "The blank only adds HfO₂ to HfO₂, which should shift nothing, yet its vacuum step lies 0.26 ± 0.05 V from that of the stack with no layer, for an unknown cause. So the zero of these shifts is unsure by about that much, and those from the blank were mostly more negative than the measured ones. This layer's mean shift is negative from the blank and positive from the stack with no layer, so the calculation doesn't show which way it moves a threshold.", "threshold_shift_of_all_cells_V": {"mean": -0.036, "standard_error": 0.068, "cells": 126, "mean_from_the_stack_with_no_layer": 0.229}, "r2SCAN": {"vacuum_step_hafnia_less_silica_eV": -1.308, "slab_gap_eV": 3.812, "highest_filled_state_shares": {"O": 0.95, "Si": 0.0, "Hf": 0.05, "Nb": 0.0, "In": 0.0}, "lowest_empty_state_shares": {"O": 0.34, "Si": 0.02, "Hf": 0.04, "Nb": 0.55, "In": 0.06}, "threshold_shift_V": -0.336, "largest_force_left_eV_per_angstrom": 0.588, "dopants": {"In": {"effective_coordination_number": 4.93, "oxygen_bond_angstrom": 2.148, "share_of_its_oxygens_on_Si": 0.28, "share_of_its_oxygens_on_Hf": 0.61}, "Nb": {"effective_coordination_number": 5.05, "oxygen_bond_angstrom": 1.95, "share_of_its_oxygens_on_Si": 0.2, "share_of_its_oxygens_on_Hf": 0.65}}, "Si_O_Si_bridges": 43, "oxygens_on_one_Si": 9, "O_O_bonds": 0}, "structure_from_the_learned_potentials": {"cell_angstrom": [10.5, 10.5, 29.0], "elements": "O Si Si O O Si Si O O Si O O Si O O O O O Si O O O O O O O O O Si O O Si O O O Si Si O O O Si O O O Si O O Si O O Si Si Si O Si O O O O Si O O Si Si Si O Si Si O O O O O O Hf O Hf Hf O O O O Hf Hf O Hf O O O O O O Hf Hf O O Hf Hf O O Hf O O Hf Hf O O O O Hf Hf O O Hf O O Hf O O O O O Hf O O Hf O Hf O Hf O O O O Hf O O O Hf O O O O Hf Nb O O O In O O O O In O Nb In O O Nb Nb In O O O O O O", "tags": "011101000001011010001111010101010000000011110111101000111001010111011001112211222121221112221211221122122221111211211122121212111222221211221121111111111111111111111111", "positions_angstrom": [[0.079, 10.281, 7.516], [6.768, 6.266, 12.975], [6.945, 5.745, 10.513], [1.219, 3.79, 9.671], [1.404, 2.57, 7.313], [6.842, 3.102, 9.063], [5.028, 10.358, 6.881], [2.867, 2.865, 5.202], [10.083, 4.404, 7.536], [9.795, 4.608, 5.925], [2.537, 8.238, 8.285], [7.713, 5.388, 11.908], [1.362, 2.436, 5.691], [9.098, 8.293, 11.268], [4.55, 0.236, 10.943], [9.0, 10.304, 5.357], [7.46, 7.022, 9.711], [5.268, 10.115, 8.46], [1.043, 3.939, 8.113], [8.203, 4.44, 5.574], [8.697, 9.092, 8.809], [5.606, 6.281, 11.46], [9.514, 10.29, 14.072], [9.727, 0.742, 9.93], [4.459, 1.349, 6.577], [8.507, 1.5, 12.206], [0.972, 0.906, 5.301], [4.555, 8.207, 10.069], [0.024, 10.211, 5.879], [1.962, 4.253, 12.265], [4.045, 9.175, 6.348], [4.58, 1.856, 11.125], [6.815, 3.069, 7.357], [0.403, 8.743, 5.358], [2.076, 5.134, 7.718], [9.358, 0.05, 8.569], [3.682, 5.298, 7.94], [0.218, 3.483, 5.164], [10.279, 6.094, 5.475], [7.656, 1.917, 5.238], [4.148, 6.803, 10.727], [0.209, 2.489, 11.473], [9.202, 6.977, 15.735], [3.034, 2.335, 10.863], [0.621, 7.326, 6.098], [3.877, 5.675, 9.567], [5.05, 2.219, 12.654], [5.263, 9.653, 10.006], [6.782, 9.453, 10.558], [2.228, 7.192, 5.887], [9.287, 1.97, 10.884], [4.264, 2.882, 6.049], [7.805, 0.562, 6.103], [8.265, 0.832, 7.648], [8.681, 1.177, 13.804], [5.619, 2.36, 9.888], [6.596, 4.679, 9.403], [6.435, 10.212, 6.098], [4.238, 3.925, 7.306], [0.185, 7.925, 11.137], [4.31, 6.599, 7.186], [0.681, 6.723, 10.105], [3.308, 7.849, 6.896], [1.649, 3.196, 11.116], [1.104, 7.857, 8.945], [8.257, 2.793, 9.866], [7.058, 3.302, 5.786], [7.99, 8.494, 10.108], [3.1, 7.075, 11.909], [5.545, 3.432, 5.169], [0.199, 7.421, 7.682], [9.325, 2.358, 14.71], [9.053, 5.324, 18.087], [6.416, 3.31, 15.945], [4.152, 3.713, 22.31], [0.271, 3.716, 23.784], [7.739, 3.711, 17.625], [5.007, 8.905, 16.031], [5.568, 5.468, 21.827], [3.038, 5.463, 22.022], [2.712, 0.212, 23.832], [4.234, 4.84, 17.922], [6.816, 1.962, 23.41], [5.151, 5.178, 15.921], [8.29, 5.463, 22.022], [6.817, 8.962, 23.41], [6.984, 10.427, 19.672], [9.524, 3.713, 20.261], [6.928, 8.619, 16.427], [7.962, 7.212, 23.834], [5.521, 3.716, 23.782], [5.565, 1.966, 21.825], [3.194, 0.06, 18.482], [1.567, 8.961, 23.412], [1.55, 1.68, 14.794], [4.429, 1.902, 18.272], [1.567, 5.462, 23.413], [4.154, 7.213, 22.311], [4.864, 0.642, 15.408], [4.264, 3.8, 20.222], [1.567, 1.962, 23.41], [0.271, 0.216, 23.784], [1.469, 4.046, 19.437], [9.404, 3.713, 22.31], [9.403, 7.215, 22.31], [0.27, 7.218, 23.786], [0.316, 1.967, 21.827], [6.694, 3.782, 19.326], [6.798, 7.18, 19.179], [8.003, 7.197, 17.357], [5.927, 1.717, 19.622], [3.039, 8.962, 22.022], [7.249, 1.726, 17.966], [10.447, 5.461, 19.545], [7.962, 0.212, 23.833], [2.142, 3.041, 17.015], [5.419, 5.49, 19.571], [2.365, 6.298, 14.689], [2.712, 7.21, 23.835], [3.038, 1.965, 22.021], [0.828, 6.839, 18.308], [8.289, 8.964, 22.022], [0.243, 2.579, 16.077], [2.713, 3.712, 23.836], [9.664, 7.172, 20.28], [9.403, 0.214, 22.309], [0.029, 0.447, 16.625], [5.738, 8.815, 19.74], [1.978, 9.264, 19.228], [4.152, 0.214, 22.309], [5.52, 0.217, 23.783], [0.318, 5.468, 21.828], [8.289, 1.964, 22.02], [5.52, 7.216, 23.786], [0.157, 8.764, 19.554], [0.317, 8.966, 21.826], [2.071, 1.599, 19.24], [4.443, 0.17, 20.195], [6.818, 5.462, 23.412], [5.568, 8.966, 21.827], [2.049, 9.791, 13.567], [4.432, 7.17, 20.195], [7.963, 3.712, 23.835], [0.232, 2.2, 19.69], [2.52, 7.908, 13.611], [0.938, 8.356, 15.2], [2.786, 10.048, 16.486], [0.564, 4.502, 15.527], [0.739, 6.496, 16.234], [4.087, 3.641, 14.967], [7.442, 7.634, 13.354], [6.757, 5.512, 17.129], [4.786, 9.315, 18.035], [2.229, 4.18, 14.238], [4.179, 8.433, 14.182], [5.51, 2.095, 14.618], [8.605, 0.232, 18.025], [9.706, 2.626, 17.876], [4.598, 7.027, 16.333], [1.36, 10.341, 15.289], [3.08, 3.371, 18.523], [9.328, 8.228, 14.042], [0.52, 7.711, 12.69], [7.128, 1.15, 14.281], [9.908, 0.282, 19.887], [9.195, 8.775, 18.122], [0.824, 9.042, 10.076], [5.954, 5.53, 14.093]]}, "structure_after_r2SCAN": {"cell_angstrom": [10.5, 10.5, 29.0], "elements": "O Si Si O O Si Si O O Si O O Si O O O O O Si O O O O O O O O O Si O O Si O O O Si Si O O O Si O O O Si O O Si O O Si Si Si O Si O O O O Si O O Si Si Si O Si Si O O O O O O Hf O Hf Hf O O O O Hf Hf O Hf O O O O O O Hf Hf O O Hf Hf O O Hf O O Hf Hf O O O O Hf Hf O O Hf O O Hf O O O O O Hf O O Hf O Hf O Hf O O O O Hf O O O Hf O O O O Hf Nb O O O In O O O O In O Nb In O O Nb Nb In O O O O O O", "tags": "011101000001011010001111010101010000000011110111101000111001010111011001112211222121221112221211221122122221111211211122121212111222221211221121111111111111111111111111", "positions_angstrom": [[0.079, 10.281, 7.516], [6.678, 6.179, 12.801], [6.907, 5.768, 10.357], [1.151, 3.776, 9.669], [1.404, 2.57, 7.313], [6.808, 3.085, 9.02], [5.028, 10.358, 6.881], [2.867, 2.865, 5.202], [10.083, 4.404, 7.536], [9.795, 4.608, 5.925], [2.537, 8.238, 8.285], [7.746, 5.474, 11.714], [1.362, 2.436, 5.691], [9.013, 8.102, 11.208], [4.482, 0.21, 10.886], [9.0, 10.304, 5.357], [7.336, 7.049, 9.515], [5.268, 10.115, 8.46], [1.043, 3.939, 8.113], [8.203, 4.44, 5.574], [8.685, 9.114, 8.832], [5.571, 6.234, 11.355], [9.404, 10.139, 13.668], [9.842, 0.815, 9.847], [4.459, 1.349, 6.577], [8.33, 1.372, 11.923], [0.972, 0.906, 5.301], [4.48, 8.184, 10.076], [0.024, 10.211, 5.879], [1.999, 4.194, 12.244], [4.045, 9.175, 6.348], [4.506, 1.831, 10.987], [6.815, 3.069, 7.357], [0.403, 8.743, 5.358], [2.076, 5.134, 7.718], [9.358, 0.05, 8.569], [3.682, 5.298, 7.94], [0.218, 3.483, 5.164], [10.279, 6.094, 5.475], [7.656, 1.917, 5.238], [4.091, 6.761, 10.699], [0.114, 2.537, 11.492], [8.853, 6.731, 15.322], [2.954, 2.285, 10.768], [0.621, 7.326, 6.098], [3.857, 5.633, 9.549], [5.051, 2.219, 12.47], [5.213, 9.615, 9.99], [6.729, 9.408, 10.557], [2.228, 7.192, 5.887], [9.262, 1.993, 10.782], [4.264, 2.882, 6.049], [7.805, 0.562, 6.103], [8.265, 0.832, 7.648], [8.482, 0.986, 13.492], [5.567, 2.33, 9.788], [6.527, 4.66, 9.317], [6.435, 10.212, 6.098], [4.238, 3.925, 7.306], [0.113, 7.713, 11.069], [4.31, 6.599, 7.186], [0.692, 6.595, 10.003], [3.308, 7.849, 6.896], [1.595, 3.173, 11.104], [1.115, 7.815, 8.935], [8.243, 2.821, 9.774], [7.058, 3.302, 5.786], [7.92, 8.46, 10.057], [3.017, 6.924, 11.864], [5.545, 3.432, 5.169], [0.199, 7.421, 7.682], [9.032, 2.235, 14.332], [8.916, 5.244, 17.594], [6.445, 3.165, 15.684], [3.834, 3.455, 21.781], [-0.048, 3.458, 23.256], [7.684, 3.456, 17.567], [5.252, 8.973, 15.541], [5.249, 5.21, 21.298], [2.72, 5.204, 21.493], [2.394, -0.047, 23.304], [3.99, 4.759, 17.41], [6.497, 1.704, 22.882], [5.247, 4.916, 15.661], [7.971, 5.205, 21.494], [6.498, 8.703, 22.882], [6.694, 10.132, 19.19], [9.182, 3.463, 19.678], [7.162, 9.034, 16.08], [7.643, 6.953, 23.305], [5.203, 3.458, 23.254], [5.246, 1.708, 21.296], [2.952, -0.125, 17.919], [1.249, 8.702, 22.883], [1.268, 1.562, 14.362], [4.198, 1.756, 17.822], [1.248, 5.204, 22.884], [3.835, 6.955, 21.783], [4.714, 0.537, 15.138], [3.907, 3.667, 19.68], [1.248, 1.704, 22.882], [-0.048, -0.043, 23.255], [1.242, 3.767, 19.033], [9.085, 3.455, 21.782], [9.084, 6.956, 21.782], [-0.048, 6.959, 23.258], [-0.002, 1.708, 21.298], [6.425, 3.444, 19.144], [6.575, 7.074, 18.765], [7.617, 7.007, 16.907], [5.703, 1.434, 19.171], [2.721, 8.704, 21.494], [7.168, 1.512, 17.673], [10.258, 5.244, 19.102], [7.644, -0.047, 23.304], [1.982, 3.224, 16.379], [5.217, 5.263, 19.071], [2.344, 6.188, 14.787], [2.393, 6.951, 23.306], [2.72, 1.706, 21.492], [0.746, 6.622, 17.999], [7.97, 8.705, 21.494], [-0.006, 2.545, 15.586], [2.394, 3.454, 23.307], [9.394, 6.913, 19.789], [9.084, -0.045, 21.78], [-0.353, 0.315, 16.178], [5.399, 8.595, 19.234], [1.748, 9.134, 18.731], [3.833, -0.045, 21.781], [5.202, -0.041, 23.254], [-0.001, 5.209, 21.299], [7.97, 1.706, 21.492], [5.202, 6.958, 23.257], [-0.048, 8.497, 19.076], [-0.002, 8.708, 21.298], [1.737, 1.441, 18.4], [4.147, -0.077, 19.665], [6.499, 5.204, 22.883], [5.249, 8.708, 21.299], [1.839, 9.528, 13.242], [4.153, 6.911, 19.664], [7.644, 3.454, 23.306], [-0.037, 1.911, 19.163], [2.349, 7.722, 13.545], [0.675, 8.199, 14.973], [2.415, 10.087, 16.009], [0.19, 4.452, 15.001], [0.367, 6.324, 15.953], [4.099, 3.467, 14.739], [7.13, 7.623, 13.238], [6.533, 5.119, 17.232], [4.565, 9.103, 17.394], [2.184, 4.11, 14.238], [4.028, 8.274, 14.073], [5.458, 1.982, 14.383], [8.322, -0.168, 17.388], [9.606, 2.563, 17.394], [5.735, 6.977, 15.857], [0.982, 10.248, 14.863], [2.829, 3.215, 18.032], [9.124, 8.08, 13.771], [0.387, 7.35, 12.597], [6.961, 0.808, 14.006], [9.639, 0.027, 19.365], [9.043, 8.39, 17.655], [0.757, 8.922, 10.113], [6.002, 5.18, 13.796]]}, "run_times": ["melt and quench of 2 cells with the learned potential PET-MAD, 64 runs (168 atoms): 4,223 to 6,777 s each on 4 vCPUs (AMD EPYC).", "r²SCAN relaxation, 127 runs (168 atoms): 143 to 1,041 s each on 16 vCPUs (AMD EPYC, Intel Xeon).", "HSE06 single point, 4 runs (168 atoms): 606 to 761 s each on 16 vCPUs (AMD EPYC, Intel Xeon)."]}